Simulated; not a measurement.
{"formula": "ZrPd5Si", "space_group": "P4/mmm", "property": "Bader charges", "method": {"name": "r²SCAN, with Bader's analysis of the density", "program": "our DFT code", "known_error": "In our tests on over 100 crystals, our DFT code's and VASP's mean charges of an element differed by 0.01 e in the median, and by about 0.3 e at most, in perchlorates, where our DFT code's match a calculation with all the electrons."}, "notes": ["Sites are numbered by element in the order of the structure's list, and are given only where an element's atoms differ by 0.05 e or more.", "A Bader charge is not an oxidation state: in a salt it's usually smaller, and in an alloy it also counts how the atoms share the space.", "Our own script averages the atoms' charges, and gives any maximum of the density on a bond between two like atoms of a non-metal or metalloid to those atoms.", "Electrons between the atoms, as in an electride, count as an atom's unless the density has a maximum there."], "structure": {"cell": {"a": 3.991, "c": 6.885}, "sites": [["Zr", "1a", 0, 0, 0], ["Pd", "1c", 0.5, 0.5, 0], ["Pd", "4i", 0, 0.5, 0.2916], ["Si", "1d", 0.5, 0.5, 0.5]], "relaxed_in": "r²SCAN", "starting_structure": "a calculated one from the Alexandria database"}, "values": {"mean_charges_e": {"Zr": 1.83, "Pd": -0.54, "Si": 0.85}, "charges_of_unlike_sites_e": {"Pd1": -0.6, "Pd2": -0.52}, "mean_basin_volumes_Å3": {"Zr": 12.4, "Pd": 17.3, "Si": 10.6}}, "ground_state": {"method": "r²SCAN", "program": "our DFT code", "energy_above_hull_meV_per_atom": 0, "magnetic_order": "none"}, "run_times": {"this_property": ["Our DFT code, r²SCAN single point with Bader charges (7 atoms, 810 k-points): 19 s on 4 vCPUs (AMD EPYC)."]}}